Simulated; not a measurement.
{"formula": "Ga2TeS2", "space_group": "Cc", "property": "phonon spectrum", "method": {"name": "harmonic phonons by finite displacements in r²SCAN+rVV10", "program": "The DFT code for the forces and phonopy 4.13 for the dynamical matrices, with our own scripts for the force constants, their interpolation and the sums", "known_error": "In our tests of r²SCAN on insulators without moments, the highest optical frequency at Γ, without any longitudinal shift, was typically 1.3% from the measured one (91 crystals) and the entropy at 298 K 1.2% (62), with nine in ten within about 6 and 4%, but one soft polar mode was 30% too low. Those tests had phonopy's usual interpolation, and not this one, which hasn't been tested against measurement. It's least sure for the softest sound waves, which it can make too stiff or too soft, and so for the displacements, above all in layers, chains or molecules."}, "notes": ["The force constants are from frozen waves at 6 distinct wavevectors, on a superlattice that is at least 13 Å across.", "The LO–TO splitting is from Born charges and ε∞ found by perturbation theory with r²SCAN.", "The optical frequencies at Γ are without the shift of the longitudinal modes.", "The sums over the modes are given whether or not the crystal survives to each temperature, and leave out anharmonicity and thermal expansion.", "An instability between the calculated wavevectors could be missed, as could a weak one to a uniform strain.", "The Debye temperature is that of a Debye spectrum with the same mean frequency, and can lie far from the usual one, which rests on the sound waves.", "Wavevectors q are in the reciprocal axes of the conventional cell.", "The values leave out spin–orbit coupling.", "The remaining notes are on the crystal's structure and ground state.", "The gap in r²SCAN+rVV10 is typically 20 to 30% too narrow, by our tests."], "caution": "The crystal's structure or ground state is in some doubt; see the notes after the results.", "structure": {"cell": {"a": 11.48, "b": 6.941, "c": 7.448, "beta": 121.27}, "sites": [["Ga", "4a", 0, 0.0511, 0], ["Ga", "4a", 0.1688, 0.3859, 0.5122], ["Te", "4a", 0.0128, 0.4145, 0.1061], ["S", "4a", 0.2002, 0.095, 0.6541], ["S", "4a", 0.3659, 0.4336, 0.1321]], "relaxed_in": "r²SCAN+rVV10", "starting_structure": "a calculated one from the Open Quantum Materials Database"}, "values": {"has_imaginary_modes": false, "highest_frequency_cm-1": 412, "optical_frequencies_at_gamma_cm-1": [54, 56, 78, 81, 89, 93, 103, 109, 128, 131, 145, 173, 192, 195, 196, 204, 214, 243, 259, 291, 310, 318, 329, 365, 366, 388, 389], "highest_longitudinal_frequency_at_gamma_cm-1": 412, "frequencies_at_zone_boundary_cm-1": {"q = (1/2, 1/2, 0)": [39, 52, 61, 65, 74, 77, 83, 90, 92, 97, 109, 118, 122, 137, 178, 193, 197, 202, 206, 213, 243, 261, 292, 309, 321, 334, 367, 373, 392, 406], "q = (1, 0, 0)": [44, 46, 59, 67, 76, 83, 84, 95, 102, 102, 109, 122, 127, 133, 186, 190, 192, 197, 201, 205, 242, 259, 293, 315, 322, 342, 366, 377, 388, 398], "q = (0, 0, 1/2)": [44, 44, 48, 48, 78, 78, 100, 100, 103, 103, 118, 118, 135, 135, 178, 178, 195, 195, 208, 208, 244, 244, 310, 310, 330, 330, 369, 369, 390, 390], "q = (1/2, 1/2, 1/2)": [45, 57, 63, 69, 73, 84, 87, 94, 99, 102, 108, 119, 122, 133, 180, 190, 193, 196, 209, 211, 243, 248, 309, 311, 325, 330, 366, 370, 392, 401], "q = (1, 0, 1/2)": [48, 48, 57, 57, 79, 79, 88, 88, 102, 102, 113, 113, 125, 125, 190, 190, 197, 197, 207, 207, 247, 247, 312, 312, 328, 328, 368, 368, 393, 393]}, "dispersion_cm-1": {"(ζ, 0, 0)": {"ζ = 0": [0, 0, 0, 54, 56, 78, 81, 89, 93, 104, 109, 128, 132, 145, 173, 192, 196, 199, 205, 214, 244, 259, 291, 310, 318, 351, 365, 370, 389, 399], "ζ = 1/2*": [34, 38, 51, 58, 69, 78, 80, 92, 99, 99, 109, 125, 128, 140, 179, 193, 195, 196, 203, 209, 243, 259, 292, 311, 321, 345, 366, 374, 388, 398], "ζ = 1": [44, 46, 59, 67, 76, 83, 84, 95, 102, 102, 109, 122, 127, 133, 186, 190, 192, 197, 201, 205, 242, 259, 293, 315, 322, 342, 366, 377, 388, 398]}, "(0, ζ, 0)": {"ζ = 0": [0, 0, 0, 54, 56, 78, 81, 89, 96, 103, 109, 129, 131, 147, 173, 194, 195, 204, 209, 217, 243, 262, 291, 312, 318, 329, 366, 368, 388, 412], "ζ = 1/2*": [45, 49, 60, 66, 71, 76, 82, 87, 91, 102, 103, 115, 127, 140, 181, 192, 196, 203, 207, 211, 243, 260, 292, 311, 321, 333, 366, 373, 393, 404], "ζ = 1": [44, 46, 59, 67, 76, 83, 84, 95, 102, 102, 109, 122, 127, 133, 186, 190, 192, 197, 201, 205, 242, 259, 293, 315, 322, 342, 366, 377, 388, 398]}, "(0, 0, ζ)": {"ζ = 0": [0, 0, 0, 55, 56, 78, 83, 93, 93, 104, 109, 128, 131, 145, 176, 192, 196, 201, 209, 214, 243, 259, 305, 310, 318, 342, 365, 373, 388, 389], "ζ = 1/4*": [27, 27, 54, 55, 57, 74, 85, 100, 101, 106, 109, 128, 132, 140, 176, 188, 194, 199, 207, 211, 242, 253, 306, 312, 321, 339, 367, 372, 389, 389], "ζ = 1/2": [44, 44, 48, 48, 78, 78, 100, 100, 103, 103, 118, 118, 135, 135, 178, 178, 195, 195, 208, 208, 244, 244, 310, 310, 330, 330, 369, 369, 390, 390]}}, "density_of_states": {"bin_width_cm-1": 25, "percent_of_modes": [0, 5, 11, 14, 10, 6, 0, 12, 8, 4, 2, 1, 8, 4, 6, 5, 1]}, "mean_frequency_cm-1": 190, "mean_frequency_by_element_cm-1": {"Ga": 173, "Te": 117, "S": 244}, "debye_temperature_of_the_mean_frequency_K": 365, "widest_gap_cm-1": 29, "branch_groups": [{"branches": 14, "range_cm-1": [0, 147], "kinetic_energy_percent": {"Ga": 42, "S": 29, "Te": 28}}, {"branches": 6, "range_cm-1": [173, 217], "kinetic_energy_percent": {"Ga": 55, "Te": 32, "S": 12}}, {"branches": 2, "range_cm-1": [240, 262], "kinetic_energy_percent": {"S": 53, "Ga": 44}}, {"branches": 4, "range_cm-1": [291, 351], "kinetic_energy_percent": {"S": 84, "Ga": 16}}, {"branches": 2, "range_cm-1": [365, 377], "kinetic_energy_percent": {"S": 63, "Ga": 37}}, {"branches": 2, "range_cm-1": [388, 412], "kinetic_energy_percent": {"S": 76, "Ga": 24}}], "zero_point_energy_meV_per_atom": 35.4, "vibrational_free_energy_meV_per_atom": {"50 K": 35, "100 K": 30, "200 K": 11, "298 K": -19, "600 K": -152, "1000 K": -387}, "vibrational_entropy_J_per_K_mol_atoms": {"50 K": 4.5, "100 K": 12.2, "200 K": 24.6, "298 K": 33.3, "600 K": 49.9, "1000 K": 62.5}, "isochoric_heat_capacity_J_per_K_mol_atoms": {"50 K": 7.7, "100 K": 14.6, "200 K": 20.8, "298 K": 22.8, "600 K": 24.4, "1000 K": 24.7}, "isochoric_specific_heat_at_298_K_J_per_g_K": 0.345, "mean_on_site_force_constant_N_per_m": {"Ga": 164, "Te": 134, "S": 139}, "rms_displacement_along_one_axis_at_298_K_Å": {"Ga": 0.108, "Te": 0.104, "S": 0.12}, "rms_displacement_along_one_axis_at_0_K_Å": {"Ga": 0.045, "Te": 0.039, "S": 0.057}, "rms_displacement_by_axis_at_298_K_Å": {"Ga": {"a": 0.107, "b": 0.111, "c": 0.104}, "Te": {"a": 0.109, "b": 0.105, "c": 0.096}, "S": {"a": 0.117, "b": 0.121, "c": 0.134}}}, "ground_state": {"method": "r²SCAN+rVV10", "program": "dft", "energy_above_hull_meV_per_atom": 53, "magnetic_order": "none"}, "notes_on_the_results": {"notes": ["For the interpolation, each force constant, apart from the dipoles' part, which is summed by Ewald's method, is shared among its pair's periodic images, with weights that fall as the seventh power of their distance, and the shares are then adjusted to meet Born and Huang's conditions of rotational invariance and zero stress. That leaves the modes at the superlattice's own wavevectors as they were calculated.", "The zone's boundary is listed only where a wave doubles the cell. The softest mode there has 43% of its kinetic energy on Ga, 38% on Te and 19% on S. Te moves furthest.", "The dispersion's lines are in the reciprocal axes of the conventional cell, and run from Γ up to the wave that doubles the primitive cell. A point with * is interpolated, which is least sure for the lowest branches, and can make a real mode imaginary, or an imaginary one real. At ζ = 0 the longitudinal modes have their shift for that direction.", "The remaining notes are on the crystal's structure and ground state.", "The crystal lies 53 meV per atom above another structure of this formula, one from the Materials Project in space group I4_1md."]}, "run_times": {"this_property": ["r²SCAN+rVV10 single point (10 atoms, 128 k-points): 29 s on 4 vCPUs (Intel Xeon).", "r²SCAN+rVV10 single point, 137 runs: from 9 s (10 atoms, 128 k-points) to 65 s (20 atoms, 64 k-points) on 16 vCPUs, summing to 64 min.", "r²SCAN DFPT permittivity and Born charges with their ground state (10 atoms, 60 k-points, further k-points of its own for the field's response): 41 s on 16 vCPUs (Intel Xeon).", "phonopy, phonon spectrum and thermal properties from given force constants (10 atoms): 2 s on 4 vCPUs (AMD EPYC).", "phonopy, phonon spectrum and thermal properties from given force constants (10 atoms): 13 s on 1 vCPU (Intel Xeon).", "phonopy, phonon density of states from given force constants (10 atoms): 5 s on 1 vCPU (Intel Xeon).", "phonopy, phonon dispersion from given force constants (10 atoms): 1 s on 1 vCPU (Intel Xeon).", "Together these used 17 vCPU-hours."]}}